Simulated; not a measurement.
{"formula": "FeNbO4", "space_group": "P2/c", "property": "quasiparticle band gap", "method": {"name": "G₀W₀ from r²SCAN, without phonons or spin–orbit coupling, but for the values that name the coupling", "program": "VASP 6.6.1", "known_error": "In our tests on 16 magnetic insulators of 3d metals, G₀W₀ from r²SCAN missed the measured gap, mostly an optical one, by 0.35 eV on average and by 1.1 at worst, and was usually too narrow."}, "notes": ["The d orbitals of Fe are filled as in the ground state, but neither r²SCAN nor G₀W₀ has a U.", "Whether the gap is direct is judged in the zone of the magnetic cell, which is twice as large as the crystal's primitive cell and folds its bands.", "Excitations within a partly filled d shell can absorb light far below this gap.", "VASP gives the quasiparticle levels, in the ground state's magnetic order, and our own scripts extrapolate them in k-points and basis and interpolate them between k-points.", "The remaining notes are on the crystal's structure and ground state.", "r²SCAN+U can choose the wrong magnetic order, or give one to a crystal that really has none."], "caution": "Some of these results are doubtful; see the notes after them.", "structure": {"cell": {"a": 4.667, "b": 5.631, "c": 4.994, "beta": 90.55}, "sites": [["Fe", "2e", 0, 0.1695, 0.25], ["Nb", "2f", 0.5, 0.684, 0.25], ["O", "4g", 0.2315, 0.1153, 0.917], ["O", "4g", 0.275, 0.3873, 0.4237]], "relaxed_in": "r²SCAN+U (U = 2.5 eV on Fe)", "starting_structure": "a measured one from the Crystallography Open Database"}, "values": {"band_gap_eV": 2.96, "gap_type": "indirect, but nearly direct", "least_direct_gap_eV": 2.99, "numerical_error_eV": 0.18, "band_gap_with_spin_orbit_eV": 2.97, "band_gap_in_r²SCAN_eV": 1.73, "quasiparticle_weight_at_valence_top": 0.7, "quasiparticle_weight_at_conduction_bottom": 0.65}, "measured": ["Measured: optical gap 2.04 eV (monoclinic, powder, diffuse reflectance)."], "ground_state": {"method": "r²SCAN+U", "program": "our DFT code", "energy_above_hull_meV_per_atom": 0, "band_gap_eV": 2.59, "magnetic_order": "antiferromagnetic"}, "notes_on_the_results": {"notes": ["Other k-points, in another valley or along a flat band, lie so near an edge in energy that whether the gap is direct is too close to tell.", "By their charge within the atoms' spheres, at the nearest k-points that were calculated, the states at the top are 52% O p and 31% Fe d, and those at the bottom 75% Fe d. In these runs r²SCAN's own gap is 1.73 eV, and these two states lie 1.82 eV apart in it. The electrons' permittivity ε∞, in the RPA on r²SCAN's orbitals, is 6.5 on the finest mesh. The quasiparticles' weights Z are 0.70 at the top and 0.65 at the bottom.", "Convergence: meshes of 8 and 12 k-points, with the screening and the empty bands cut off at 100 eV, put the two edge states 3.31 eV apart. Extrapolating the mesh changes that by +0.01 eV, and extrapolating the basis by −0.35 eV. These steps are numerical, and only their sum is G₀W₀'s gap. The basis's effect was found on a coarse mesh, in the chemical cell with parallel spins, with cutoffs of up to 400 eV, and carried to these states by a fit on their orbitals. The gap's numerical error is about ±0.18 eV, mostly from the basis.", "With spin–orbit coupling and the spins along c, the gap is 2.97 eV. The shifts are those of like states in self-consistent r²SCAN+U, at the edges' k-points and others near them in energy. That run has a U of 4 eV, starts from the collinear filling of the d orbitals, and tries no other."]}, "run_times": {"this_property": ["Our DFT code, r²SCAN+U single point with band energies (24 atoms, 150 k-points, bands at 4 k-points, spin-polarised): 20 s on 16 vCPUs (AMD EPYC)."]}}